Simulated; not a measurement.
{"formula": "HfZrMnRu", "space_group": "P4mm", "property": "Bader charges", "method": {"name": "r²SCAN, with Bader's analysis of the density", "program": "our DFT code", "known_error": "In our tests on over 100 crystals, our DFT code's and VASP's mean charges of an element differed by 0.01 e in the median, and by about 0.3 e at most, in perchlorates, where our DFT code's match a calculation with all the electrons."}, "notes": ["A Bader charge is not an oxidation state: in a salt it's usually smaller, and in an alloy it also counts how the atoms share the space.", "Our own script averages the atoms' charges, and gives any maximum of the density on a bond between two like atoms of a non-metal or metalloid to those atoms.", "Electrons between the atoms, as in an electride, count as an atom's unless the density has a maximum there.", "The values leave out spin–orbit coupling.", "The remaining notes are on the crystal's structure and ground state.", "r²SCAN can give a metal moments that are too large, or that the real one lacks, and can choose the wrong order."], "values": {"mean_charges_e": {"Hf": 1.25, "Zr": 1.27, "Mn": -0.85, "Ru": -1.66}, "mean_basin_volumes_Å3": {"Hf": 14.8, "Zr": 14.7, "Mn": 18.6, "Ru": 21.8}}, "structure": {"cell": {"a": 3.222, "c": 6.735}, "sites": [["Hf", "1a", 0, 0, 0], ["Zr", "1a", 0, 0, 0.5151], ["Mn", "1b", 0.5, 0.5, 0.2545], ["Ru", "1b", 0.5, 0.5, 0.7624]], "relaxed_in": "r²SCAN", "starting_structure": "a calculated one from the Alexandria database"}, "ground_state": {"method": "r²SCAN", "program": "our DFT code", "energy_above_hull_meV_per_atom": 112, "magnetic_order": "ferromagnetic"}, "run_times": {"this_property": ["Our DFT code, r²SCAN single point with Bader charges (4 atoms, 3,072 k-points, spin-polarised): 3.6 min on 4 vCPUs (AMD EPYC)."]}}